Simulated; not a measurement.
{"formula": "Ga2Te3", "space_group": "Cc", "property": "point defect", "of": {"defect": "interstitial H"}, "method": {"name": "HSE06 supercell at one k-point, with the atoms held where r²SCAN+rVV10 left them after a search in PBEsol, and corrected for its size", "program": "VASP 6.6.1, with our DFT code for the band gap and the permittivities, and pydefect 0.10.1 for the correction", "known_error": "Hydrogen's levels were 0.09 eV from measured ones on average in eight semiconductors."}, "notes": ["Charges from +1 to −1 were calculated, in a supercell of 50 atoms whose images lie 11.7 Å apart. There, at one mean-value k-point, away from Γ, VASP relaxed twelve defect structures with PBEsol, and then, with r²SCAN+rVV10, the best at each charge that the defect held. A relaxation stops, often at its first step in the second functional, once it is predicted to gain under 4 meV more in the first or 8 meV in the second, and that gain is counted. One that runs out of steps may have up to 50 meV left. The size correction (after Kumagai and Oba) uses a static permittivity of 12.0 to 15.3 by axis.", "Only its likeliest places were calculated, so a lower one may have been missed. Only the nearest neighbours are listed, so longer bonds may be left out.", "The remaining notes are on the crystal's structure and ground state.", "Without spin–orbit coupling, a narrow gap in r²SCAN+rVV10 of a compound of Sb, Te, Hg or Tl can be too wide as well as too narrow.", "With spin–orbit coupling a gap in r²SCAN+rVV10 is usually too narrow, so it needn't be nearer the real one than the gap without."], "values": {"host_band_gap_eV": 1.35, "stable_charges": [1, -1], "transition_levels": [{"charges": "+1/-1", "above_valence_band_eV": 0.79, "below_conduction_band_eV": 0.55}]}, "structure": {"cell": {"a": 7.231, "b": 12.634, "c": 7.21, "beta": 108.83}, "sites": [["Ga", "4a", 0, 0.0866, 0], ["Ga", "4a", 0.0283, 0.2497, 0.5032], ["Te", "4a", 0.1275, 0.4176, 0.3581], ["Te", "4a", 0.1384, 0.2637, 0.8915], ["Te", "4a", 0.1697, 0.0772, 0.3873]], "relaxed_in": "r²SCAN+rVV10", "starting_structure": "a calculated one from the Materials Project"}, "ground_state": {"method": "r²SCAN+rVV10", "program": "our DFT code", "energy_above_hull_meV_per_atom": 0, "magnetic_order": "none"}, "notes_on_the_results": {"notes": ["VASP then ran HSE06 on four of the defect's structures and on the perfect cell, with the atoms held. Those are the states that were stable in r²SCAN or might become so, and the hybrid hasn't tested any other charge. The valence-band top is the perfect cell's highest level, moved by r²SCAN's step from its k-point to the true top, and the gap of 1.3 eV is HSE06's by our DFT code. These values leave out spin–orbit coupling, which narrows the ground state's gap by 0.16 eV.", "As the Fermi level rises through the gap, the defect's charge goes from +1 to −1. (+1/−1) lies 0.79 eV above the valence-band top and 0.55 eV below the conduction-band bottom. It takes more than one electron at once (negative U), and there the charge 0 lies 0.53 eV higher by a hydrogen-like estimate.", "Counting from the valence-band top, the study from r²SCAN+rVV10's energies, in the same gap, has (+1/−1) at 0.69 eV.", "At a charge of +1, it has 1 Te at 1.73 Å. At a charge of −1, it has 1 Ga at 1.53 Å, and one Ga atom has moved 1.2 Å towards it."]}, "run_times": {"this_property": ["Our DFT code, r²SCAN single point, 2 runs (10 atoms): 14 s (36 k-points) and 27 s (5×5×5 k-mesh) on 4 vCPUs (AMD EPYC).", "Our DFT code, r²SCAN single point with band energies (10 atoms, 36 k-points, bands at 79 k-points): 18 s on 16 vCPUs (AMD EPYC).", "Our DFT code, r²SCAN single point with band energies, 3 runs (10 atoms): from 18 s (4×4×4 k-mesh, bands at 4 k-points) to 26 s (36 k-points, bands at 46 k-points) on 4 vCPUs (AMD EPYC), summing to 68 s.", "Our DFT code, HSE06 single point with band energies (10 atoms, 60 k-points, bands at 5 k-points): 5.0 min on 16 vCPUs (AMD EPYC).", "Our DFT code, r²SCAN DFPT Γ-point phonons, permittivity and Born charges with their ground state (10 atoms, 80 k-points, 6×6×6 k-mesh for the density and further k-points of its own for the field's response): 3.9 min on 16 vCPUs (AMD EPYC).", "pydefect, finite-size charge corrections, 17 runs: 2 to 4 s each on 4 vCPUs (AMD EPYC), summing to 49 s.", "Its runs, timed or not, include those on the perfect crystal, and the semilocal search for the defect's structures."]}}